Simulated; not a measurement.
{"formula": "LaAuO3", "space_group": "Pbcm", "property": "infrared spectrum", "method": {"name": "r²SCAN, from the harmonic vibrations at Γ and the Born charges", "program": "dft", "known_error": "In our tests of r²SCAN on 200 measured infrared and Raman lines of 41 crystals, half of the frequencies were within 1.6% and nine in ten within 7%, soft ones worst, but no intensity was compared with a measurement."}, "notes": ["By symmetry, the optical modes are 8Ag + 9B1g + 7B2g + 6B3g, seen in Raman spectra alone; 6B1u + 8B2u + 7B3u, seen in infrared spectra alone; and 6Au, seen in neither.", "Only a few kinds of bond are examined in naming a mode's motion, so it may also stretch others.", "The lines are at their harmonic, transverse frequencies. Stability away from Γ wasn't calculated. Intensities are areas, averaged over directions and for a mole of the formula as it's written. A relative one has the largest as 100, and is null where symmetry forbids the line. Brackets give the direction of the field that is absorbed. Only the main shares of the kinetic energy are given.", "The values leave out spin–orbit coupling.", "The remaining notes are on the crystal's structure and ground state.", "In our tests on compounds of Rh, Ir, Pd, Pt or Au with oxygen or a halogen, the gap in r²SCAN was typically 30 to 50% narrower than HSE06's, which may itself be too wide."], "values": {"infrared_active_lines": 21, "strongest_line_cm-1": 562, "its_intensity_km_per_mol": 1111, "total_intensity_km_per_mol": 3277, "highest_polar_longitudinal_frequency_cm-1": 682, "lines": [{"frequency_cm-1": 55, "symmetry": "B2u (∥ b)", "relative_intensity": 0, "raman_active": false, "kinetic_energy": "La 61%, Au 28%"}, {"frequency_cm-1": 61, "symmetry": "B2g", "relative_intensity": null, "raman_active": true, "kinetic_energy": "Au 74%"}, {"frequency_cm-1": 66, "symmetry": "Au", "relative_intensity": null, "raman_active": false, "kinetic_energy": "La 61%, Au 25%"}, {"frequency_cm-1": 67, "symmetry": "Ag", "relative_intensity": null, "raman_active": true, "kinetic_energy": "Au 74%, La 16%"}, {"frequency_cm-1": 88, "symmetry": "B1g", "relative_intensity": null, "raman_active": true, "kinetic_energy": "Au 71%, La 26%"}, {"frequency_cm-1": 98, "symmetry": "B3u (∥ a)", "relative_intensity": 1, "raman_active": false, "kinetic_energy": "La 57%, Au 27%, O 16%"}, {"frequency_cm-1": 105, "symmetry": "B1g", "relative_intensity": null, "raman_active": true, "kinetic_energy": "La 64%, Au 33%"}, {"frequency_cm-1": 107, "symmetry": "B3u (∥ a)", "relative_intensity": 6, "raman_active": false, "kinetic_energy": "La 51%, Au 47%"}, {"frequency_cm-1": 109, "symmetry": "Ag", "relative_intensity": null, "raman_active": true, "kinetic_energy": "La 86%"}, {"frequency_cm-1": 109, "symmetry": "B3g", "relative_intensity": null, "raman_active": true, "kinetic_energy": "Au 51%, La 30%, O 19%"}, {"frequency_cm-1": 112, "symmetry": "B2u (∥ b)", "relative_intensity": 2, "raman_active": false, "kinetic_energy": "Au 62%, La 37%"}, {"frequency_cm-1": 122, "symmetry": "Ag", "relative_intensity": null, "raman_active": true, "kinetic_energy": "La 60%, Au 39%"}, {"frequency_cm-1": 126, "symmetry": "B1g", "relative_intensity": null, "raman_active": true, "kinetic_energy": "Au 79%"}, {"frequency_cm-1": 133, "symmetry": "B1g", "relative_intensity": null, "raman_active": true, "kinetic_energy": "La 95%"}, {"frequency_cm-1": 134, "symmetry": "B1u (∥ c)", "relative_intensity": 9, "raman_active": false, "kinetic_energy": "La 56%, Au 32%"}, {"frequency_cm-1": 143, "symmetry": "B2u (∥ b)", "relative_intensity": 10, "raman_active": false, "kinetic_energy": "La 57%, Au 37%"}, {"frequency_cm-1": 154, "symmetry": "Ag", "relative_intensity": null, "raman_active": true, "kinetic_energy": "Au 54%, La 37%"}, {"frequency_cm-1": 164, "symmetry": "Au", "relative_intensity": null, "raman_active": false, "kinetic_energy": "Au 39%, La 35%, O 26%"}, {"frequency_cm-1": 170, "symmetry": "B2g", "relative_intensity": null, "raman_active": true, "kinetic_energy": "La 85%"}, {"frequency_cm-1": 172, "symmetry": "B3u (∥ a)", "relative_intensity": 0, "raman_active": false, "kinetic_energy": "Au 55%, La 41%"}, {"frequency_cm-1": 176, "symmetry": "B3g", "relative_intensity": null, "raman_active": true, "kinetic_energy": "La 68%, O 17%"}, {"frequency_cm-1": 182, "symmetry": "B2g", "relative_intensity": null, "raman_active": true, "kinetic_energy": "O 97%"}, {"frequency_cm-1": 211, "symmetry": "B1u (∥ c)", "relative_intensity": 10, "raman_active": false, "kinetic_energy": "O 93%"}, {"frequency_cm-1": 248, "symmetry": "Au", "relative_intensity": null, "raman_active": false, "kinetic_energy": "O 92%"}, {"frequency_cm-1": 254, "symmetry": "B1u (∥ c)", "relative_intensity": 0, "raman_active": false, "kinetic_energy": "O 99%"}, {"frequency_cm-1": 267, "symmetry": "B2u (∥ b)", "relative_intensity": 5, "raman_active": false, "kinetic_energy": "O 89%"}, {"frequency_cm-1": 272, "symmetry": "Au", "relative_intensity": null, "raman_active": false, "kinetic_energy": "O 77%, Au 23%"}, {"frequency_cm-1": 278, "symmetry": "B3u (∥ a)", "relative_intensity": 37, "raman_active": false, "kinetic_energy": "O 89%"}, {"frequency_cm-1": 288, "symmetry": "B3g", "relative_intensity": null, "raman_active": true, "kinetic_energy": "O 77%, Au 22%"}, {"frequency_cm-1": 312, "symmetry": "B1g", "relative_intensity": null, "raman_active": true, "kinetic_energy": "O 98%"}, {"frequency_cm-1": 320, "symmetry": "Ag", "relative_intensity": null, "raman_active": true, "kinetic_energy": "O 97%"}, {"frequency_cm-1": 322, "symmetry": "B3g", "relative_intensity": null, "raman_active": true, "kinetic_energy": "O 95%"}, {"frequency_cm-1": 322, "symmetry": "B2g", "relative_intensity": null, "raman_active": true, "kinetic_energy": "O 98%"}, {"frequency_cm-1": 337, "symmetry": "B1u (∥ c)", "relative_intensity": 11, "raman_active": false, "kinetic_energy": "O 96%"}, {"frequency_cm-1": 340, "symmetry": "B2u (∥ b)", "relative_intensity": 23, "raman_active": false, "kinetic_energy": "O 93%"}, {"frequency_cm-1": 355, "symmetry": "B1g", "relative_intensity": null, "raman_active": true, "kinetic_energy": "O 99%"}, {"frequency_cm-1": 364, "symmetry": "Ag", "relative_intensity": null, "raman_active": true, "kinetic_energy": "O 98%"}, {"frequency_cm-1": 366, "symmetry": "B2g", "relative_intensity": null, "raman_active": true, "kinetic_energy": "O 97%"}, {"frequency_cm-1": 381, "symmetry": "B1g", "relative_intensity": null, "raman_active": true, "kinetic_energy": "O 98%"}, {"frequency_cm-1": 417, "symmetry": "B2u (∥ b)", "relative_intensity": 16, "raman_active": false, "kinetic_energy": "O 97%"}, {"frequency_cm-1": 440, "symmetry": "Au", "relative_intensity": null, "raman_active": false, "kinetic_energy": "O 98%"}, {"frequency_cm-1": 442, "symmetry": "B3g", "relative_intensity": null, "raman_active": true, "kinetic_energy": "O 98%"}, {"frequency_cm-1": 444, "symmetry": "B3u (∥ a)", "relative_intensity": 1, "raman_active": false, "kinetic_energy": "O 95%"}, {"frequency_cm-1": 474, "symmetry": "Ag", "relative_intensity": null, "raman_active": true, "kinetic_energy": "O 90%"}, {"frequency_cm-1": 480, "symmetry": "B3u (∥ a)", "relative_intensity": 5, "raman_active": false, "kinetic_energy": "O 89%"}, {"frequency_cm-1": 562, "symmetry": "B1u (∥ c)", "relative_intensity": 100, "raman_active": false, "kinetic_energy": "O 91%", "motion": "stretches Au–O"}, {"frequency_cm-1": 583, "symmetry": "Au", "relative_intensity": null, "raman_active": false, "kinetic_energy": "O 93%", "motion": "stretches Au–O"}, {"frequency_cm-1": 584, "symmetry": "B2g", "relative_intensity": null, "raman_active": true, "kinetic_energy": "O 91%", "motion": "stretches Au–O"}, {"frequency_cm-1": 602, "symmetry": "B3g", "relative_intensity": null, "raman_active": true, "kinetic_energy": "O 94%", "motion": "stretches Au–O"}, {"frequency_cm-1": 609, "symmetry": "B2u (∥ b)", "relative_intensity": 36, "raman_active": false, "kinetic_energy": "O 92%", "motion": "stretches Au–O"}, {"frequency_cm-1": 616, "symmetry": "B1u (∥ c)", "relative_intensity": 5, "raman_active": false, "kinetic_energy": "O 98%", "motion": "stretches Au–O"}, {"frequency_cm-1": 617, "symmetry": "B2g", "relative_intensity": null, "raman_active": true, "kinetic_energy": "O 98%", "motion": "stretches Au–O"}, {"frequency_cm-1": 641, "symmetry": "B1g", "relative_intensity": null, "raman_active": true, "kinetic_energy": "O 100%", "motion": "stretches Au–O"}, {"frequency_cm-1": 643, "symmetry": "B2u (∥ b)", "relative_intensity": 0, "raman_active": false, "kinetic_energy": "O 99%", "motion": "stretches Au–O"}, {"frequency_cm-1": 654, "symmetry": "B3u (∥ a)", "relative_intensity": 16, "raman_active": false, "kinetic_energy": "O 94%", "motion": "stretches Au–O"}, {"frequency_cm-1": 655, "symmetry": "Ag", "relative_intensity": null, "raman_active": true, "kinetic_energy": "O 95%", "motion": "stretches Au–O"}, {"frequency_cm-1": 664, "symmetry": "B1g", "relative_intensity": null, "raman_active": true, "kinetic_energy": "O 91%", "motion": "stretches Au–O"}]}, "structure": {"cell": {"a": 4.045, "b": 13.111, "c": 5.705}, "sites": [["La", "4d", 0.235, 0.0818, 0.25], ["Au", "4d", 0.428, 0.8295, 0.25], ["O", "4c", 0.3311, 0.25, 0], ["O", "8e", 0.2438, 0.5795, 0.5061]], "relaxed_in": "r²SCAN", "starting_structure": "a measured one from the Crystallography Open Database"}, "ground_state": {"method": "r²SCAN", "program": "dft", "energy_above_hull_meV_per_atom": 0, "magnetic_order": "none"}, "notes_on_the_results": {"notes": ["The Born charges, as means over directions and each element's atoms, are 4.46 for La, 1.82 for Au and −2.10 for O. A line's dipole needn't follow from the mean Born charges, since their principal values run from −0.15 to 3.09 for Au and from −3.36 to −0.94 for O."]}, "run_times": {"this_property": ["r²SCAN DFPT Γ-point phonons, permittivity and Born charges with their ground state (20 atoms, 48 k-points, further k-points of its own for the field's response): 2.4 min on 4 vCPUs (AMD EPYC 9R45)."]}}